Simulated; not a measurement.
{"material": "amorphous SiO₂/largely crystalline HfO₂ with an oxide layer of 75% Zr and 25% Dy", "family": "dipole layers between amorphous silica and largely crystalline hafnia", "design": {"dopant": "Dy", "codopant": "Zr", "share": 75}, "added_cations_1e14_per_cm2": {"Dy": 1.81, "Zr": 5.44}, "method": "Learned potentials made this structure. NEP89 quenched the two films, and PET-MAD relaxed them, and then, with every mass set to 25 u, melted the middle of the stack at 5000 K, held it at 3200 K for 4.5 ps, cooled it to 1400 K in 9 ps and then to 100 K, and relaxed it. r²SCAN in our DFT code at 500 eV (PAW, Γ point, dipole correction) then relaxed it for up to 12 steps, towards 0.12 eV/Å. Atoms tagged 0 stayed where the potentials put them, and those tagged 2 moved as one body. The undoped stacks' and crystalline oxides' values were calculated beforehand in our DFT code, with the same PAW files. A threshold shift is the vacuum step of a blank, which is the same stack with a layer of HfO₂, less this stack's. The learned potential is poor for open 4f shells, so it melted Y in place of Dy, and only the DFT relaxation tells the two apart. There Dy is trivalent, with its 4f electrons held in the core, so their levels are left out of the gap.", "check_against_measurements": "This method missed its check: for six elements, differences between mean shifts were 0.32 V off, where 0.25 was allowed and predicting no change gives 0.44. That supports a large change's direction, and not its size. The other quantities are unchecked. Measured with Dy alone, in other stacks: about −0.25 V from a 1 nm cap, of which an unknown share reached the interface (Van Elshocht et al., Journal of Vacuum Science and Technology B 27, 209, 2009). No measured shift was compared for Zr.", "limits": "There is no silicon channel, gate metal or fixed charge, and the layer was put at the interface by hand. The potentials have no explicit long-range electrostatics. PET-MAD's energies favour large dipoles more than r²SCAN's do, so it probably exaggerates differences between layers. The slab's free faces can set its gap. The melt's height is fixed by an assumed volume for each oxide, which the added thickness mostly repeats.", "note": "This is one small glass. Its step scatters from glass to glass by 0.6 to 1.2 V, depending on the layer, so only the mean of many is a prediction. A state's shares are as our DFT code divides it among the atoms, and another division would give other shares.", "caution": "Some of these results are doubtful; see the notes after them.", "zero_of_the_shifts": "The blank only adds HfO₂ to HfO₂, which should shift nothing, yet its vacuum step lies 0.26 ± 0.05 V from that of the stack with no layer, for an unknown cause. So the zero of these shifts is unsure by about that much, and those from the blank were mostly more negative than the measured ones. This layer's mean shift is negative from the blank and positive from the stack with no layer, so the calculation doesn't show which way it moves a threshold.", "threshold_shift_of_all_cells_V": {"mean": -0.199, "standard_error": 0.063, "cells": 128, "mean_from_the_stack_with_no_layer": 0.065}, "r2SCAN": {"vacuum_step_hafnia_less_silica_eV": -0.536, "slab_gap_eV": 4.075, "highest_filled_state_shares": {"Si": 0.0, "O": 0.96, "Hf": 0.04, "Dy": 0.0, "Zr": 0.0}, "lowest_empty_state_shares": {"Si": 0.01, "O": 0.47, "Hf": 0.4, "Dy": 0.03, "Zr": 0.09}, "threshold_shift_V": -1.547, "largest_force_left_eV_per_angstrom": 0.105, "dopants": {"Dy": {"effective_coordination_number": 5.51, "oxygen_bond_angstrom": 2.25, "share_of_its_oxygens_on_Si": 0.6, "share_of_its_oxygens_on_Hf": 0.4}, "Zr": {"effective_coordination_number": 4.62, "oxygen_bond_angstrom": 2.041, "share_of_its_oxygens_on_Si": 0.48, "share_of_its_oxygens_on_Hf": 0.48}}, "Si_O_Si_bridges": 42, "oxygens_on_one_Si": 13, "O_O_bonds": 0}, "structure_from_the_learned_potentials": {"cell_angstrom": [10.5, 10.5, 29.0], "elements": "Si Si Si O O Si O Si O O O O O Si O Si O Si O O O Si O O Si O O O O O Si Si Si O Si Si O Si O O O O Si O Si O O O O O Si Si O O O Si Si O O O Si O O Si O O O O O O O O Hf O O O Hf O O O O O O O O O O O Hf Hf O O O O Hf O Hf Hf Hf Hf Hf O O O O Hf O Hf O Hf Hf O O O O Hf O O Hf O Hf Hf Hf O O Hf Hf O Hf Hf O O O O Hf O O O O O O O O O Dy O O O O O O O O Zr O Zr Dy O O Zr Zr O O Zr Zr O O", "tags": "10000010011110101010001000001111110011000001101000111111111011110110100012221221221222211111122111212121121212221121112221122111221221211122122111111111111111111111111", "positions_angstrom": [[4.146, 5.243, 14.22], [4.351, 6.326, 8.738], [2.448, 8.462, 7.889], [2.838, 4.144, 6.049], [7.627, 9.33, 5.191], [5.653, 1.527, 7.638], [5.206, 0.713, 8.923], [7.677, 0.293, 5.885], [6.146, 0.677, 6.319], [1.636, 1.928, 12.016], [10.298, 6.322, 10.289], [4.236, 6.053, 10.356], [6.429, 7.596, 11.789], [7.079, 5.138, 5.991], [8.302, 10.213, 14.392], [1.261, 4.443, 6.299], [3.377, 5.386, 12.778], [0.442, 7.311, 6.239], [7.242, 9.559, 10.135], [1.574, 8.473, 6.505], [0.241, 3.421, 5.497], [9.214, 2.897, 5.814], [0.443, 5.914, 12.638], [8.537, 1.519, 5.155], [8.112, 7.9, 5.821], [5.745, 7.101, 8.579], [7.882, 7.853, 7.442], [10.353, 6.924, 7.69], [10.243, 3.87, 10.444], [0.974, 9.274, 12.519], [0.036, 7.52, 9.241], [8.785, 10.012, 10.25], [7.92, 7.018, 11.474], [1.993, 5.004, 10.379], [7.291, 6.694, 8.431], [4.309, 4.074, 6.727], [8.997, 7.865, 12.282], [7.826, 0.307, 12.987], [3.362, 9.729, 8.237], [4.557, 2.524, 7.04], [8.149, 4.062, 5.43], [8.451, 0.153, 7.303], [8.473, 1.536, 8.172], [9.702, 8.895, 9.599], [4.097, 10.278, 9.57], [7.405, 5.312, 7.583], [1.524, 8.194, 9.201], [3.285, 7.091, 7.803], [7.002, 2.208, 8.241], [9.685, 7.836, 5.387], [6.154, 9.116, 11.281], [9.94, 5.161, 11.591], [7.942, 6.846, 9.85], [5.33, 4.139, 13.99], [9.648, 3.884, 12.783], [6.112, 10.054, 16.674], [2.679, 2.17, 10.798], [9.064, 1.044, 9.62], [3.242, 0.691, 10.567], [4.376, 4.826, 8.162], [3.384, 4.962, 11.209], [8.238, 5.46, 11.857], [3.769, 3.347, 11.133], [1.082, 4.029, 9.465], [0.984, 4.418, 7.918], [6.408, 10.15, 12.506], [3.449, 10.068, 13.962], [9.368, 2.627, 7.412], [7.66, 10.414, 17.079], [7.318, 6.586, 5.257], [1.026, 5.926, 5.661], [5.529, 4.662, 5.802], [3.596, 9.186, 18.614], [3.79, 6.392, 22.023], [6.277, 1.145, 23.782], [3.79, 9.891, 22.024], [1.406, 0.825, 17.098], [6.319, 6.392, 21.825], [1.072, 6.388, 21.846], [0.429, 4.989, 16.106], [6.276, 4.643, 23.779], [3.477, 1.138, 23.843], [4.657, 8.04, 20.108], [8.717, 8.139, 23.845], [1.031, 4.638, 23.802], [6.277, 8.148, 23.775], [9.046, 2.885, 22.031], [5.361, 0.668, 15.875], [0.837, 6.41, 19.693], [6.098, 6.763, 16.488], [2.116, 8.015, 19.368], [0.008, 4.62, 20.251], [9.822, 1.28, 16.6], [6.319, 9.899, 21.821], [2.328, 6.389, 23.426], [4.775, 6.66, 14.757], [6.859, 10.339, 19.77], [6.278, 3.163, 19.675], [10.164, 1.136, 22.325], [0.622, 9.807, 19.731], [7.57, 9.89, 23.41], [2.977, 9.69, 16.782], [1.073, 9.89, 21.845], [5.546, 9.885, 18.231], [5.406, 1.198, 20.209], [2.328, 2.887, 23.425], [0.039, 9.681, 17.843], [10.161, 4.636, 22.328], [10.217, 8.056, 20.271], [7.569, 6.389, 23.412], [2.328, 9.889, 23.426], [9.046, 9.887, 22.029], [6.073, 5.973, 18.413], [10.229, 1.074, 20.172], [6.321, 2.888, 21.823], [9.722, 2.999, 19.402], [3.394, 4.609, 15.551], [7.851, 1.653, 19.238], [7.569, 2.886, 23.412], [3.477, 8.139, 23.842], [4.908, 4.641, 22.306], [7.981, 2.121, 16.984], [9.278, 6.07, 16.431], [1.074, 2.883, 21.843], [3.792, 2.89, 22.027], [7.848, 6.584, 19.343], [4.23, 6.273, 19.262], [0.908, 2.722, 18.192], [4.907, 8.143, 22.304], [4.909, 1.141, 22.305], [8.941, 3.687, 17.653], [1.032, 8.14, 23.803], [8.715, 4.636, 23.843], [4.821, 4.539, 20.164], [10.162, 8.139, 22.328], [10.412, 1.398, 13.676], [2.278, 0.224, 18.979], [9.012, 10.479, 11.809], [1.033, 1.14, 23.802], [8.719, 1.135, 23.844], [7.825, 1.924, 12.714], [9.047, 6.388, 22.033], [3.476, 4.64, 23.84], [7.545, 5.574, 15.468], [4.915, 2.701, 15.783], [7.835, 7.342, 17.35], [5.99, 2.932, 17.694], [7.814, 4.458, 19.897], [2.386, 5.395, 18.621], [7.522, 8.452, 19.848], [9.751, 6.301, 18.431], [5.897, 8.671, 15.86], [2.648, 2.22, 16.33], [0.304, 7.658, 13.474], [4.19, 7.37, 17.476], [3.569, 8.553, 15.178], [7.532, 3.986, 13.69], [7.212, 2.667, 15.311], [1.796, 2.566, 9.491], [9.919, 2.105, 12.022], [9.462, 9.789, 16.015], [0.886, 10.212, 15.345], [9.764, 7.714, 15.347], [1.633, 0.277, 13.486], [1.88, 4.106, 16.997], [4.716, 9.158, 10.553], [2.048, 7.564, 14.554]]}, "structure_after_r2SCAN": {"cell_angstrom": [10.5, 10.5, 29.0], "elements": "Si Si Si O O Si O Si O O O O O Si O Si O Si O O O Si O O Si O O O O O Si Si Si O Si Si O Si O O O O Si O Si O O O O O Si Si O O O Si Si O O O Si O O Si O O O O O O O O Hf O O O Hf O O O O O O O O O O O Hf Hf O O O O Hf O Hf Hf Hf Hf Hf O O O O Hf O Hf O Hf Hf O O O O Hf O O Hf O Hf Hf Hf O O Hf Hf O Hf Hf O O O O Hf O O O O O O O O O Dy O O O O O O O O Zr O Zr Dy O O Zr Zr O O Zr Zr O O", "tags": "10000010011110101010001000001111110011000001101000111111111011110110100012221221221222211111122111212121121212221121112221122111221221211122122111111111111111111111111", "positions_angstrom": [[4.132, 5.178, 14.109], [4.351, 6.326, 8.738], [2.448, 8.462, 7.889], [2.838, 4.144, 6.049], [7.627, 9.33, 5.191], [5.653, 1.527, 7.638], [5.22, 0.698, 8.916], [7.677, 0.293, 5.885], [6.146, 0.677, 6.319], [1.64, 1.938, 11.974], [10.302, 6.317, 10.274], [4.221, 6.048, 10.348], [6.428, 7.58, 11.759], [7.079, 5.138, 5.991], [8.234, 10.202, 14.332], [1.261, 4.443, 6.299], [3.297, 5.326, 12.716], [0.442, 7.311, 6.239], [7.241, 9.525, 10.086], [1.574, 8.473, 6.505], [0.241, 3.421, 5.497], [9.214, 2.897, 5.814], [0.434, 5.861, 12.607], [8.537, 1.519, 5.155], [8.112, 7.9, 5.821], [5.745, 7.101, 8.579], [7.882, 7.853, 7.442], [10.353, 6.924, 7.69], [10.216, 3.858, 10.396], [0.963, 9.262, 12.387], [0.043, 7.513, 9.237], [8.781, 9.988, 10.223], [7.925, 7.009, 11.456], [1.979, 4.974, 10.332], [7.291, 6.694, 8.431], [4.309, 4.074, 6.727], [9.0, 7.848, 12.255], [7.789, 0.298, 12.924], [3.362, 9.729, 8.237], [4.557, 2.524, 7.04], [8.149, 4.062, 5.43], [8.451, 0.153, 7.303], [8.473, 1.536, 8.172], [9.714, 8.9, 9.556], [4.105, 10.266, 9.56], [7.405, 5.312, 7.583], [1.532, 8.182, 9.201], [3.285, 7.091, 7.803], [7.002, 2.208, 8.241], [9.685, 7.836, 5.387], [6.149, 9.09, 11.233], [9.922, 5.135, 11.561], [7.958, 6.846, 9.833], [5.279, 4.057, 13.819], [9.62, 3.854, 12.735], [6.101, 9.968, 16.51], [2.674, 2.152, 10.754], [9.064, 1.032, 9.61], [3.253, 0.679, 10.551], [4.376, 4.826, 8.162], [3.365, 4.929, 11.154], [8.226, 5.443, 11.803], [3.778, 3.326, 11.04], [1.063, 3.992, 9.444], [0.984, 4.418, 7.918], [6.372, 10.15, 12.433], [3.447, 9.979, 13.799], [9.368, 2.627, 7.412], [7.629, 10.319, 16.993], [7.318, 6.586, 5.257], [1.026, 5.926, 5.661], [5.529, 4.662, 5.802], [3.546, 9.126, 18.423], [3.754, 6.311, 21.803], [6.242, 1.064, 23.562], [3.755, 9.81, 21.804], [1.354, 0.763, 16.914], [6.284, 6.311, 21.605], [1.037, 6.307, 21.626], [0.436, 4.905, 15.889], [6.241, 4.562, 23.559], [3.442, 1.057, 23.623], [4.622, 7.968, 19.904], [8.682, 8.059, 23.625], [0.996, 4.557, 23.582], [6.242, 8.067, 23.555], [9.011, 2.804, 21.81], [5.362, 0.574, 15.696], [0.818, 6.322, 19.485], [6.105, 6.678, 16.316], [2.081, 7.949, 19.173], [-0.027, 4.542, 20.034], [9.786, 1.177, 16.436], [6.284, 9.818, 21.601], [2.293, 6.308, 23.206], [4.796, 6.585, 14.594], [6.838, 10.274, 19.545], [6.242, 3.089, 19.47], [10.129, 1.056, 22.105], [0.601, 9.718, 19.543], [7.534, 9.809, 23.19], [2.938, 9.636, 16.594], [1.038, 9.809, 21.624], [5.491, 9.802, 18.044], [5.381, 1.118, 19.984], [2.293, 2.806, 23.205], [0.005, 9.59, 17.667], [10.126, 4.556, 22.108], [10.178, 7.963, 20.057], [7.534, 6.308, 23.192], [2.293, 9.808, 23.206], [9.011, 9.807, 21.808], [6.054, 5.927, 18.231], [10.19, 0.984, 19.954], [6.286, 2.807, 21.602], [9.688, 2.918, 19.2], [3.425, 4.554, 15.46], [7.835, 1.612, 19.034], [7.534, 2.805, 23.191], [3.442, 8.058, 23.622], [4.873, 4.56, 22.086], [7.96, 2.038, 16.793], [9.274, 5.943, 16.26], [1.038, 2.802, 21.623], [3.757, 2.809, 21.806], [7.836, 6.517, 19.161], [4.202, 6.211, 19.057], [0.883, 2.641, 17.99], [4.872, 8.062, 22.084], [4.874, 1.06, 22.085], [8.923, 3.617, 17.423], [0.997, 8.059, 23.582], [8.68, 4.555, 23.623], [4.791, 4.468, 19.945], [10.127, 8.058, 22.108], [10.403, 1.375, 13.602], [2.235, 0.162, 18.784], [8.993, 10.44, 11.779], [0.998, 1.06, 23.582], [8.684, 1.055, 23.624], [7.8, 1.901, 12.603], [9.012, 6.308, 21.813], [3.44, 4.56, 23.62], [7.534, 5.475, 15.299], [4.888, 2.605, 15.601], [7.839, 7.261, 17.157], [5.948, 2.849, 17.492], [7.787, 4.381, 19.671], [2.359, 5.324, 18.423], [7.487, 8.387, 19.634], [9.741, 6.215, 18.23], [5.905, 8.588, 15.691], [2.585, 2.127, 16.081], [0.354, 7.637, 13.39], [4.163, 7.316, 17.273], [3.6, 8.485, 15.042], [7.474, 3.948, 13.558], [7.161, 2.582, 15.136], [1.774, 2.528, 9.45], [9.907, 2.083, 11.968], [9.419, 9.652, 15.904], [0.82, 10.08, 15.172], [9.773, 7.62, 15.208], [1.636, 0.232, 13.392], [1.86, 4.021, 16.805], [4.711, 9.12, 10.51], [2.093, 7.473, 14.422]]}, "notes_on_the_results": {"known_limit": "Where our DFT code holds a lanthanide's 4f shell in the core, it uses pslibrary's PAW files with an added f projector. That projector was set by agreement with VASP, so a repeat in VASP isn't wholly independent. "}, "run_times": ["melt and quench of 2 cells with the learned potential PET-MAD, 64 runs (167 atoms): 2,020 to 5,222 s each on 4 vCPUs (AMD EPYC, Intel Xeon).", "r²SCAN relaxation in our DFT code, 128 runs (167 atoms): 122 to 805 s each on 16 vCPUs (AMD EPYC, Intel Xeon).", "HSE06 single point in our DFT code, 4 runs (167 atoms): 458 to 646 s each on 16 vCPUs (AMD EPYC)."]}